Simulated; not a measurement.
{"formula": "SmBi2O4I", "space_group": "P4/mmm", "property": "dielectric response", "method": {"name": "r²SCAN perturbation theory, at 0 K", "program": "our DFT code", "known_error": "In our tests of r²SCAN on salts of Pb or Bi, without spin–orbit coupling, the static permittivity was typically 17% from the measured one and up to 68% (12 crystals), and no electronic permittivity under 10 was compared with a measurement, but no tested crystal had 4f in the core."}, "notes": ["The indices and the reflectance, at normal incidence, hold well below the gap and above the vibrations, and the polarisability is by Clausius and Mossotti's relation. A single permittivity is a mean over directions, and the single index and the reflectance follow from the mean electronic permittivity. The principal indices are listed lowest first, and the birefringence is their spread.", "Tensors have x along a and y in the plane of a and b, and a Born tensor is that of the atom at its site's listed position, with a row for each direction of the field.", "The listed frequencies are harmonic, at Γ and transverse, with each degenerate set given once. Stability away from Γ wasn't calculated.", "The remaining notes are on the crystal's structure and ground state.", "Sm is calculated as trivalent, with its 4f electrons held in the core, so their moment and levels are left out. Its PAW file is pslibrary's, regenerated with an added f projector that was set by agreement with VASP.", "Sm's empty 4f level may really lie below the conduction band, and narrow the gap.", "The gap in r²SCAN is typically 20 to 30% too narrow, by our tests.", "With spin–orbit coupling a gap in r²SCAN is usually too narrow, so it needn't be nearer the real one than the gap without.", "The ground state's values with spin–orbit coupling are our DFT code's without it, plus the changes that VASP finds in r²SCAN, since our DFT code can't add it with our PAW files that hold 4f electrons in the core."], "caution": "The crystal's structure or ground state is in some doubt; see the notes after the results.", "values": {"static_permittivity": 27.7, "electronic_permittivity": 6.01, "ionic_permittivity": 21.7, "refractive_index": 2.45, "principal_refractive_indices": [2.312, 2.52, 2.52], "birefringence": 0.208, "reflectance_below_the_gap": 0.177, "electronic_polarisability_Å3_per_formula_unit": 22.7, "static_permittivity_tensor": [[33.1, 0, 0], [0, 33.1, 0], [0, 0, 16.9]], "electronic_permittivity_tensor": [[6.35, 0, 0], [0, 6.35, 0], [0, 0, 5.34]], "born_charges_e": [{"site": "Sm", "mean": 4.44, "tensor": [[3.78, 0, 0], [0, 3.78, 0], [0, 0, 5.75]]}, {"site": "Bi", "mean": 4.55, "tensor": [[5.35, 0, 0], [0, 5.35, 0], [0, 0, 2.95]]}, {"site": "O", "mean": -2.92, "tensor": [[-4.08, 0, 0], [0, -2.25, 0], [0, 0, -2.44]]}, {"site": "I", "mean": -1.85, "tensor": [[-1.85, 0, 0], [0, -1.85, 0], [0, 0, -1.86]]}], "infrared_active_frequencies_cm-1": [54, 67, 105, 193, 257, 396, 432], "permittivity_that_each_adds": [7.63, 2.63, 1.17, 0.05, 8.73, 1.17, 0.32], "other_optical_frequencies_cm-1": [58, 118, 262, 301, 413, 443, 523], "highest_polar_longitudinal_frequency_cm-1": 513}, "structure": {"cell": {"a": 3.951, "c": 9.713}, "sites": [["Sm", "1a", 0, 0, 0], ["Bi", "2h", 0.5, 0.5, 0.2569], ["O", "4i", 0, 0.5, 0.1466], ["I", "1b", 0, 0, 0.5]], "relaxed_in": "r²SCAN", "starting_structure": "a measured one from the Crystallography Open Database"}, "ground_state": {"method": "r²SCAN", "program": "our DFT code", "energy_above_hull_meV_per_atom": 0, "magnetic_order_without_4f_moments": "none"}, "notes_on_the_results": {"notes": ["Of the 21.7 that the ions add to the mean permittivity, 8.73 comes from the vibration at 257 cm⁻¹ (kinetic energy 88% O), 7.63 from that at 54 cm⁻¹ (82% I and 15% Bi) and 2.63 from that at 67 cm⁻¹ (82% I). The polar vibrations' mean frequency, weighted by what each adds and taken over inverse squares, is 79 cm⁻¹.", "The lowest optical vibration's kinetic energy is 82% I and 15% Bi, and the highest one's 96% O.", "The structure's symmetry forbids piezoelectricity.", "The remaining notes are on the crystal's structure and ground state.", "The ground state's band edges weren't searched for again with spin–orbit coupling, so its gap with that may be too wide."]}, "run_times": {"this_property": ["Our DFT code, r²SCAN DFPT Γ-point phonons, permittivity and Born charges with their ground state (8 atoms, 100 k-points, 400-point k-mesh for the field's response in a reduced basis, 864-point k-mesh for the sum of the electric susceptibility): 2.1 min on 16 vCPUs (AMD EPYC)."]}}